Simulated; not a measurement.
{"formula": "NiNb2O6", "space_group": "Pbcn", "property": "relaxed structure and ground state", "method": {"name": "revPBE", "program": "dft", "in_general": "The crystal is relaxed with density functional theory in a plane-wave PAW code, using revPBE, a GGA functional, with spin. DFT starts from a learned potential's guess (PET-MAD or PET-OMat) where that lies near the starting structure, and from the starting structure too where the guess goes far. A few collinear magnetic orders are tried wherever a moment survives, and the relaxation keeps the starting symmetry unless such an order lowers it. All this is at 0 K, for perfectly ordered crystals, without zero-point energy, spin–orbit coupling, a Hubbard U or long-range dispersion forces."}, "caution": "Some of these results are doubtful; see the notes after them.", "values": {"volume_Å3_per_atom": 11.65, "density_g_per_cm3": 5.39, "formation_energy_eV_per_atom": -2.078, "band_gap_eV": 1.34, "least_direct_gap_eV": 1.34, "magnetic_order": "ferromagnetic", "net_spin_moment_μB_per_formula_unit": 2.0, "largest_atomic_spin_moment_μB": 1.56}, "structure": {"cell": {"a": 14.234, "b": 5.801, "c": 5.078}, "sites": [["Ni", "4c", 0, 0.1503, 0.25], ["Nb", "8d", 0.1591, 0.319, 0.7482], ["O", "8d", 0.078, 0.1186, 0.9109], ["O", "8d", 0.0954, 0.3918, 0.4247], ["O", "8d", 0.2447, 0.3732, 0.0788]], "relaxed_in": "revPBE", "starting_structure": "a measured one from the Crystallography Open Database", "before_relaxation": {"space_group": "Pbcn", "cell": {"a": 14.032, "b": 5.687, "c": 5.033}, "sites": [["Ni", "4c", 0, 0.1554, 0.25], ["Nb", "8d", 0.1591, 0.319, 0.745], ["O", "8d", 0.079, 0.117, 0.912], ["O", "8d", 0.094, 0.391, 0.425], ["O", "8d", 0.243, 0.378, 0.078]]}}, "measured": ["Measured at an unlisted temperature: a = 14.032 Å, b = 5.687 Å and c = 5.033 Å (Wichmann and Müller-Buschbaum, Zeitschrift für anorganische und allgemeine Chemie, 1983; COD 2002316). The relaxed volume is 4.4% larger. In the measured cell, the relaxed fractional coordinates put every atom within 0.04 Å of its measured place."], "notes_on_the_results": {"notes": ["Relaxed NiNb₂O₆: space group Pbcn, 36 atoms in the primitive cell, 11.65 Å³ per atom, 5.39 g/cm³", "Neighbours: Ni has 6 O (2 at 2.06, 2 at 2.08 and 2 at 2.14 Å) [NiO₆ octahedron, angles 83 to 98°]. Nb has 6 O at 1.83 to 2.33 Å [NbO₆ octahedron, uneven bonds, angles 76 to 106°]. O1 has 1 Nb at 1.83 Å and 2 Ni at 2.06 and 2.08 Å. O2 has 2 Nb at 1.92 and 2.11 Å and 1 Ni at 2.14 Å. O3 has 3 Nb (1 at 1.96, 1 at 2.10 and 1 at 2.33 Å). The shortest Ni–Ni distance is 3.08 Å, Nb–Nb 3.30 Å and Ni–Nb 3.53 Å.", "Formation energy: −2.078 eV per atom, from ferromagnetic fcc Ni (space group Fm-3m), bcc Nb (space group Im-3m) and O₂ molecules.", "Magnetism: undecided, since the lowest states are too close to rank with confidence. One has opposed spins and no net moment, and the results here are for another, which is ferromagnetic, with a net moment of 2.00 μB per formula unit (μ₀M = 0.222 T). The moments within atomic spheres, whose radii are about 0.4 of each atom's shortest bond and so grow with it, are Ni 1.56, O1 0.09, O2 0.04 μB.", "No state is clearly lower than this one, of those found from 12 collinear starts. On the structure relaxed from parallel spins, rougher runs with fewer k-points give the states these energies in meV per Ni, by the share of Ni–Ni pairs that are opposed: none at 3.08 Å, all at 4.79 Å, none at 5.08 Å and half at 7.64 Å, −0.6; none at 3.08 Å, none at 4.79 Å, none at 5.08 Å and all at 7.64 Å, −0.1; none at 3.08 Å, none at 4.79 Å, none at 5.08 Å and half at 7.64 Å, −0.1; parallel, 0; all at 3.08 Å, all at 4.79 Å, none at 5.08 Å and none at 7.64 Å, +2.8. With the full k-points, and relaxed only where that promised a gain, the best other state lies 0.5 meV per Ni lower. That is within these runs' error, and here parallel spins are shown. The gap depends on the order: in revPBE and on the same k-points, the other state, with opposed spins and no net moment, has a gap that is 0.07 eV wider. The list leaves out further states, from +1.3 up.", "Band gap (revPBE): 1.34 eV, direct, at a point near k = (0, 0, 0.11). Both edges belong to the minority spin. The valence bands are as high at a point near k = (0, 0.27, 0.17), to within 0.01 eV. Here k is in the reciprocal axes of the conventional cell."]}, "run_times": {"this_calculation": ["The learned potential PET-OMat, first guess at the structure, which DFT may not use (36 atoms): 10 s on 4 vCPUs (AMD EPYC).", "revPBE single point, 9 runs (36 atoms): from 15 s (18 k-points, light settings) to 40 s (24 k-points, spin-polarised) on 4 vCPUs (AMD EPYC), summing to 3.6 min.", "revPBE single point, 10 runs (spin-polarised): from 20 s (72 atoms, 8 k-points, light settings) to 86 s (72 atoms, 48 k-points) on 16 vCPUs (Intel Xeon), summing to 7.9 min.", "revPBE relaxation (36 atoms, 24 k-points, spin-polarised, 7 steps): 32 s on 16 vCPUs (Intel Xeon).", "revPBE single point with band energies, 2 runs (36 atoms, 96 k-points, spin-polarised): 47 s (bands at 28 k-points) and 2.3 min (bands at 50 k-points) on 16 vCPUs (Intel Xeon).", "Together these used 3.3 vCPU-hours."]}}